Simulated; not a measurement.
{"material": "amorphous Hf₄₁Ti₃₅Y₂₄ oxide", "family": "amorphous high-κ oxides", "design": {"base": "Hf", "second": "Ti", "second_percent": 35, "third": "Y", "third_percent": 24, "fourth": null, "fourth_percent": 0, "nitrogen": 0}, "nominal_atomic_percent": {"Hf": 14.24, "O": 65.28, "Ti": 12.15, "Y": 8.33}, "method": "One cell of this glass, which learned potentials quenched from the melt and DFT then relaxed. One cell's values scatter about the glass's. Springs kept the hot anions from pairing. So fast a quench leaves more disorder than a real glass has, and the composition may really crystallise or unmix. VASP then calculated the cells in r²SCAN+rVV10 at one k-point, without spin. A cell counts as relaxed if no force is over 0.15 eV/Å. A learned potential proposes how the ions follow a strain or a field, and directions in which it slides are pinned. That can leave one cell's modulus a fifth too high. The moduli are Voigt's averages, an upper bound. Neighbours are counted within 1.32 times the cation's usual distance to its three nearest anions, and their means are over the cations. The mean bond length averages each kind of bond's median. The formation energy is from the elements' crystals and molecules, whose runs had their own cutoff and k-meshes, with no correction. The electrons' responses are plain r²SCAN's. The spectrum is of independent electrons on a finer mesh, with the empty bands raised by HSE06's shift. Tauc's line is fitted where α is 30,000 to 200,000 per cm, and no gap is given where it ends well below the cells' lowest transitions. The index is at 633 nm, from ε∞ in a finite field, with that spectrum's dispersion.", "check_against_measurements": {"summary": "Against measurements on dense films and bulk glasses of oxides and oxynitrides, this method's mean error, and its root-mean-square error in a change, were: density 1% low and 5% (45 cases); Young's modulus 18% low and 21% (29 cases); index 1% high and 3% (34 cases); dielectric constant κ 3% low and 37% (76 cases); Tauc gap 13% low and 23% (31 cases, and 1 with no value). Over amorphous materials of all sorts, they were 1% high and 2% for 50 bond lengths, and 1% high and 13% for 53 coordination numbers. No formation energy or thermal conductivity was compared.", "properties": {"density": {"bar": "met", "least_change_taken_as_resolved": "12%"}, "Young's modulus": {"bar": "missed, with an error in a change of 21% (23% among films), against a bar of 11% and 64% for predicting no change", "least_change_taken_as_resolved": "26%"}, "refractive index": {"bar": "missed, with an error in a change of 4.1% among films, against a bar of 3.5% and 19% for predicting no change", "least_change_taken_as_resolved": "7%"}, "dielectric constant κ": {"bar": "missed, with an error in a change of 37% (45% among films), against a bar of 15% and 90% for predicting no change", "least_change_taken_as_resolved": "57%"}, "Tauc gap": {"bar": "missed, with an error in a change of 23%, against a bar of 9% and 39% for predicting no change", "least_change_taken_as_resolved": "26%"}, "mean bond length": {"bar": "missed, with an error in a change of 2.7% among films, against a bar of 2% and 22% for predicting no change", "least_change_taken_as_resolved": "4%"}, "mean coordination number": {"bar": "missed, with an error in a change of 13% (15% among films), against a bar of 10% and 69% for predicting no change", "least_change_taken_as_resolved": "17%"}}}, "atoms_in_the_cell": {"Hf": 14, "O": 64, "Ti": 12, "Y": 8}, "density_g_per_cm3": 6.859, "youngs_modulus_gpa": 133.547, "mean_coordination": 6.382, "mean_bond_length_angstrom": 2.119, "formation_energy_ev_per_atom": -3.645, "static_dielectric_constant": 25.846, "refractive_index": 2.204, "tauc_gap_ev": 4.216, "bulk_modulus_gpa": 139.624, "shear_modulus_gpa": 49.809, "electronic_dielectric_constant": 4.663, "hse06_gap_between_levels_at_gamma_ev": 4.296, "failures": [], "structure_from_the_learned_potential": {"cubic_cell_side_angstrom": 10.533, "positions_angstrom": {"Hf": [[4.537, 4.977, 0.259], [7.044, 3.515, 8.849], [2.939, 9.89, 5.432], [5.927, 8.711, 4.64], [5.044, 0.222, 7.692], [4.223, 6.699, 3.028], [4.719, 1.572, 0.324], [1.468, 1.985, 4.171], [9.628, 4.497, 5.761], [8.735, 9.07, 6.623], [8.024, 0.042, 9.221], [1.188, 7.032, 5.459], [7.36, 7.139, 9.499], [6.596, 5.743, 6.038]], "O": [[10.4, 5.985, 4.194], [8.702, 8.506, 8.618], [5.053, 4.382, 8.776], [3.326, 3.118, 4.265], [8.098, 1.566, 2.148], [2.626, 0.731, 0.31], [4.922, 10.187, 1.251], [1.364, 4.297, 9.915], [4.813, 4.516, 6.198], [7.519, 7.788, 5.621], [2.971, 5.558, 1.619], [9.387, 2.449, 6.167], [6.567, 8.021, 2.789], [2.449, 8.217, 6.419], [4.517, 1.066, 5.863], [3.129, 6.249, 9.589], [9.524, 0.254, 7.745], [4.288, 9.193, 9.148], [2.401, 5.828, 6.918], [10.399, 3.968, 7.931], [6.236, 6.834, 7.748], [8.538, 2.144, 9.029], [6.257, 0.093, 4.035], [4.006, 1.665, 8.817], [2.7, 5.965, 4.269], [6.117, 2.268, 7.405], [5.588, 6.828, 10.422], [7.749, 4.389, 7.047], [4.023, 8.7, 3.828], [5.082, 2.047, 2.256], [10.326, 8.48, 5.689], [1.13, 3.878, 5.189], [1.586, 2.682, 2.096], [6.238, 0.874, 9.641], [5.402, 5.284, 2.146], [0.529, 6.658, 9.441], [6.103, 3.365, 0.231], [6.859, 9.027, 10.407], [9.256, 10.109, 0.246], [1.068, 1.715, 8.961], [6.225, 2.818, 4.433], [1.1, 8.435, 0.889], [0.501, 6.016, 1.471], [7.857, 5.205, 9.531], [3.073, 0.671, 3.68], [9.248, 8.873, 2.946], [2.707, 3.313, 7.093], [1.493, 8.765, 3.948], [1.152, 0.496, 5.413], [2.895, 10.506, 7.413], [10.199, 2.757, 0.517], [10.058, 3.02, 3.579], [3.468, 3.235, 0.302], [8.507, 4.807, 1.861], [8.906, 7.279, 0.398], [4.841, 9.088, 6.392], [10.459, 6.08, 6.806], [3.591, 7.895, 1.302], [0.932, 9.402, 9.075], [5.29, 6.64, 4.759], [0.385, 0.541, 2.852], [8.834, 10.417, 5.085], [7.982, 5.206, 4.642], [7.046, 10.282, 7.288]], "Ti": [[4.763, 1.764, 4.036], [9.866, 1.97, 2.129], [3.022, 4.403, 5.636], [10.028, 2.042, 7.873], [1.919, 6.74, 0.469], [4.414, 3.126, 7.64], [5.005, 8.67, 0.203], [1.643, 2.658, 0.188], [2.108, 0.177, 9.012], [10.195, 8.566, 10.266], [10.346, 9.696, 4.128], [1.135, 5.324, 8.254]], "Y": [[9.724, 4.961, 0.092], [2.58, 9.738, 2.122], [8.63, 6.669, 2.946], [3.994, 7.338, 7.738], [7.425, 1.481, 5.64], [7.44, 9.937, 2.02], [6.848, 3.573, 2.419], [1.283, 4.762, 2.97]]}}, "structure_relaxed_by_dft": {"cubic_cell_side_angstrom": 10.52, "positions_angstrom": {"Hf": [[4.542, 4.98, 0.278], [7.027, 3.48, 8.863], [2.932, 9.874, 5.424], [5.921, 8.693, 4.639], [5.034, 0.21, 7.683], [4.207, 6.701, 3.035], [4.728, 1.589, 0.336], [1.467, 1.99, 4.161], [9.6, 4.48, 5.735], [8.725, 9.043, 6.619], [8.029, 0.061, 9.203], [1.175, 7.02, 5.448], [7.357, 7.123, 9.483], [6.581, 5.713, 6.023]], "O": [[10.376, 5.973, 4.187], [8.713, 8.485, 8.609], [5.047, 4.363, 8.777], [3.33, 3.101, 4.278], [8.072, 1.564, 2.166], [2.619, 0.75, 0.32], [4.917, 10.181, 1.23], [1.359, 4.299, 9.883], [4.793, 4.525, 6.208], [7.516, 7.761, 5.602], [2.974, 5.559, 1.621], [9.391, 2.433, 6.123], [6.54, 8.018, 2.773], [2.458, 8.193, 6.399], [4.5, 1.054, 5.872], [3.147, 6.26, 9.593], [9.515, 0.254, 7.71], [4.292, 9.174, 9.13], [2.372, 5.801, 6.914], [10.38, 3.951, 7.883], [6.24, 6.816, 7.737], [8.558, 2.147, 8.996], [6.221, 0.102, 4.039], [3.997, 1.65, 8.816], [2.692, 5.95, 4.272], [6.097, 2.254, 7.408], [5.605, 6.809, 10.433], [7.73, 4.351, 7.019], [4.016, 8.698, 3.822], [5.084, 2.061, 2.266], [10.325, 8.481, 5.684], [1.125, 3.874, 5.175], [1.615, 2.689, 2.1], [6.278, 0.948, 9.666], [5.397, 5.288, 2.173], [0.525, 6.669, 9.426], [6.101, 3.394, 0.261], [6.836, 9.033, 10.344], [9.239, 10.092, 0.244], [1.065, 1.719, 8.962], [6.212, 2.809, 4.463], [1.107, 8.429, 0.878], [0.499, 6.02, 1.455], [7.867, 5.187, 9.479], [3.073, 0.668, 3.685], [9.229, 8.873, 2.936], [2.701, 3.264, 7.066], [1.487, 8.753, 3.939], [1.146, 0.499, 5.403], [2.886, 10.479, 7.41], [10.201, 2.755, 0.534], [10.042, 3.038, 3.567], [3.47, 3.245, 0.296], [8.502, 4.798, 1.845], [8.881, 7.268, 0.405], [4.839, 9.076, 6.381], [10.412, 6.08, 6.793], [3.585, 7.89, 1.307], [0.92, 9.407, 9.061], [5.267, 6.645, 4.772], [0.385, 0.552, 2.853], [8.803, 10.386, 5.078], [7.947, 5.179, 4.6], [7.035, 10.253, 7.307]], "Ti": [[4.778, 1.727, 4.035], [9.834, 1.968, 2.133], [3.005, 4.375, 5.624], [10.042, 2.033, 7.831], [1.929, 6.739, 0.467], [4.404, 3.116, 7.634], [4.998, 8.649, 0.201], [1.656, 2.657, 0.192], [2.109, 0.185, 9.007], [10.181, 8.543, 10.243], [10.326, 9.687, 4.122], [1.095, 5.328, 8.231]], "Y": [[9.71, 4.945, 0.084], [2.573, 9.735, 2.122], [8.617, 6.666, 2.923], [3.997, 7.305, 7.703], [7.427, 1.479, 5.66], [7.419, 9.924, 1.998], [6.847, 3.593, 2.466], [1.273, 4.764, 2.95]]}}, "run_times": ["melt and quench on the learned potential PET-MAD-S 1.6 (with VASP's single points, to correct its pressure), 6 runs (98 atoms): 5,180 to 10,062 s each on 4 vCPUs (AMD EPYC, Intel Xeon).", "r²SCAN+rVV10 relaxation in VASP, 6 runs (98 atoms): 507 to 2,456 s each on 16 vCPUs (AMD EPYC).", "r²SCAN response to a field in VASP, 4 runs (98 atoms): 1,861 to 2,604 s each on 16 vCPUs (AMD EPYC).", "r²SCAN+rVV10 force constants in VASP, 4 runs (98 atoms): 598 to 1,762 s each on 16 vCPUs (Intel Xeon).", "r²SCAN+rVV10 elastic constants in VASP, 6 runs (98 atoms): 936 to 4,528 s each on 16 vCPUs (AMD EPYC, Intel Xeon).", "HSE06 levels in VASP, 4 runs (98 atoms): 244 to 344 s each on 16 vCPUs (AMD EPYC, Intel Xeon).", "r²SCAN optical spectrum in VASP, 4 runs (98 atoms): 552 to 1,391 s each on 16 vCPUs (AMD EPYC, Intel Xeon)."]}